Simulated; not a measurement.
{"formula": "MgRh2Al2", "space_group": "P4/mbm", "property": "Bader charges", "method": {"name": "r²SCAN, with Bader's analysis of the density", "program": "our DFT code", "known_error": "In our tests on over 100 crystals, our DFT code's and VASP's mean charges of an element differed by 0.01 e in the median, and by about 0.3 e at most, in perchlorates, where our DFT code's match a calculation with all the electrons."}, "notes": ["A Bader charge is not an oxidation state: in a salt it's usually smaller, and in an alloy it also counts how the atoms share the space.", "Our own script averages the atoms' charges, and gives any maximum of the density on a bond between two like atoms of a non-metal or metalloid to those atoms.", "Electrons between the atoms, as in an electride, count as an atom's unless the density has a maximum there."], "structure": {"cell": {"a": 7.161, "c": 2.876}, "sites": [["Mg", "2a", 0, 0, 0], ["Rh", "4h", 0.1628, 0.6628, 0.5], ["Al", "4g", 0.3676, 0.8676, 0]], "relaxed_in": "r²SCAN", "starting_structure": "a calculated one from the Alexandria database"}, "values": {"mean_charges_e": {"Mg": 1.58, "Rh": -2.56, "Al": 1.76}, "mean_basin_volumes_Å3": {"Mg": 6.0, "Rh": 27.0, "Al": 6.8}}, "ground_state": {"method": "r²SCAN", "program": "our DFT code", "energy_above_hull_meV_per_atom": 69, "magnetic_order": "none"}, "run_times": {"this_property": ["Our DFT code, r²SCAN single point with Bader charges (10 atoms, 576 k-points): 25 s on 4 vCPUs (AMD EPYC)."]}}